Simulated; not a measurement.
{"formula": "Nb5Ag", "space_group": "Cmmm", "property": "orbital make-up of the electronic states", "method": {"name": "r²SCAN, with Löwdin's projections of the states", "program": "our DFT code", "known_error": "In our tests on 61 crystals, our DFT code and VASP agreed within 0.05 eV on a centre and 1 point on a share nine times in ten, but another choice of orbitals often changes a share by 10 to 60% of itself, and typically moves a centre by 0.1 eV, or by 0.3 for an early metal's d and 0.7 for a metal's p."}, "notes": ["Our DFT code projects the states on free atoms' orbitals, made orthogonal by Löwdin's method, and our own script averages over energy, so counts and shares are approximate.", "A shell's centre is the mean energy of the middle 80% of its filled states, over all its element's atoms, and its marks are the means around their 10% and 90% points. Its count includes its share of the bonds, so a formally empty shell has one too.", "Energies are from the Fermi level, and states are counted down to −12 eV, or −17 for Nb 4d. A shell may have gaps between its marks, so its centre is a mean and needn't be a level. Weight in a distant band can pull a mark far out, and the centre too.", "Densities of states are of both spins, and are converged to about 5%, except beside narrow peaks and in dips. Those at the Fermi level are averaged over about 0.1 eV, so beside a steep edge they take in its tail.", "The rest of the states lies in shells that aren't named, such as most elements' outer s, or in no orbital, as between the atoms. Most metals' empty p shells aren't projected on, so their neighbours' counts and shares take in part of that weight."], "structure": {"cell": {"a": 4.683, "b": 13.54, "c": 3.377}, "sites": [["Nb", "2a", 0, 0, 0], ["Nb", "4i", 0, 0.3266, 0], ["Nb", "4j", 0, 0.1627, 0.5], ["Ag", "2c", 0.5, 0, 0.5]], "relaxed_in": "r²SCAN", "starting_structure": "a calculated one from the Alexandria database"}, "values": {"filled_shells": {"Nb 4d": {"electrons_per_atom": 4.3, "centre_eV": -1.78, "lower_mark_eV": -3.8, "upper_mark_eV": -0.4}, "Ag 4d": {"electrons_per_atom": 9.6, "centre_eV": -5.49, "lower_mark_eV": -5.8, "upper_mark_eV": -4.2}}, "states_at_the_fermi_level_per_eV_per_atom": 0.89, "mean_states_per_eV_per_atom_in_ranges_from_the_fermi_level": {"−1.5 to 0 eV": 1.22, "−0.3 to 0 eV": 0.97, "0 to 0.3 eV": 0.87, "0 to 1.5 eV": 0.75}, "shares_at_the_fermi_level_percent": {"Nb 4d": 83, "Ag 4d": 3, "the rest": 14}, "states_at_the_fermi_level_per_eV_per_atom_of_its_element": {"Nb 4d": 0.89, "Ag 4d": 0.14}}, "ground_state": {"method": "r²SCAN", "program": "our DFT code", "energy_above_hull_meV_per_atom": 125, "magnetic_order": "none"}, "notes_on_the_results": {"notes": ["Within 1.5 eV of the Fermi level the density of states, per eV and atom and averaged over about 0.1 eV, is highest (1.46) at −0.90 eV. Within 1.5 eV of the Fermi level it is lowest (0.59) at +1.10 eV."]}, "run_times": {"this_property": ["Our DFT code, r²SCAN single point with density of states (6 atoms, 704 k-points, 4,275-point k-mesh for the density of states): 25 s on 16 vCPUs (Intel Xeon)."]}}